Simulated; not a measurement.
{"material": "A free film of polar orthorhombic (Pca2₁) ZrO2 with (110) faces, 8 layers of cations thick, at its crystal's own lattice, with 3 × (H2O taken up) on each face of the cell", "series": ["A free film of polar orthorhombic (Pca2₁) ZrO2 with (110) faces, 8 layers of cations thick, at its crystal's own lattice, with both faces ended alike. What changes is the ending.", "A free film of a compound in the phase polar orthorhombic (Pca2₁) with (110) faces, 8 layers of cations thick, at its crystal's own lattice, with 3 × (H2O taken up) on each face of the cell. What changes is the compound.", "A free film of ZrO2 with faces that come from the fluorite cube's {110}, 8 layers of cations thick, at its crystal's own lattice, with 3 × (H2O taken up) on each face of the cell. What changes is the phase and its face.", "A free film of polar orthorhombic (Pca2₁) ZrO2 with (110) faces, 8 layers of cations thick, at its crystal's own lattice, with n × (H2O taken up) on each face of the cell. What changes is the number n."], "method": "Plane-wave PAW DFT in VASP 6.6.1, with static nuclei and a 600 eV cutoff, on a neutral periodic film of Zr16O38H12 with 14 Å of vacuum and a dipole correction. It was cut from the crystal's r²SCAN+rVV10 structure (indexed on a cell of 5.273, 5.062 and 5.085 Å at 90.0°, 90.0° and 90.0°), with a face of 5.085 × 7.310 Å at 90.0°. Energies are on a 2×1 k-mesh that is shifted off Γ. Levels are on a 2×2 one with Γ, which can miss a band's edge, and so are HSE06's energies, as differences from r²SCAN+rVV10's. One-shot HSE06 is HSE06's energy and levels on r²SCAN+rVV10's orbitals, without self-consistency. There is no vibrational energy, substrate or electrode. The learned potential PET-MAD, with an electrostatic term of ours, relaxed 633 arrangements of a face on 1 cut of the crystal, with the inside held, and then 43 whole films. With its steps, r²SCAN+rVV10 relaxed 1 structure. No larger cell was searched, and no other phase unless the film fell into it. Every atom was free, with no symmetry. The other functionals' values are single points on that structure and on its crystal's. By our own marks, a film keeps its phase if at most a twentieth of its middle layers' bonds break, as few are new, and as vectors they lie within 0.35 Å of the crystal's on average. A bond that moves by over 1.2 Å counts as broken.", "known_errors": ["r²SCAN+rVV10's adsorption energies of water, with no vibrations, against 10 heats measured on oxides' powders: 39% off on average (our mark is 25%), and 10 are too large in size; the changes between them are 59% off (mark 50%), and 26 of 33 go the right way. This missed our marks.", "r²SCAN+rVV10's adsorption energies of water and ammonia, with no vibrations, against 6 from thermal desorption off single faces of TiO2 and MgO: 24% off on average (our mark is 25%), and 5 are too large in size; the changes between them are 40% off (mark 50%), and 6 of 6 go the right way. This met our marks.", "r²SCAN+rVV10's surface energies with water, against 7 measured on powders: 62% off on average (our mark is 25%), and 0 are too large in size; the changes between them are 92% off (mark 50%), and 13 of 17 go the right way. This missed our marks.", "The crystals' ionisation energies in HSE06, one-shot or self-consistent, against 9 from photoemission on oxides and GaN: 7% off on average (our mark is 10%), and 3 are too large in size; the changes between them are 71% off (mark 50%), and 24 of 27 go the right way. This missed our marks.", "A search with twice the effort, from another seed, found a lower form, by over 0.02 J/m², in 3 of 34 films with an ending or moved ions that keep their phase. The largest gain was 0.09 J/m², or 8% of their mean surface energy.", "The records give the forms so found, but a film with no such start may have missed as much.", "With hydrogen on the faces, the levels depend on which of several nearly tied arrangements is lowest. In 33 of our first 94 watered films with several forms, those within 0.1 eV of each other differed by over 0.5 eV in the vacuum's step, and by up to 1.9 eV, or 30% of an ionisation energy.", "In PBEsol, Quantum ESPRESSO's energies for each area differ from VASP's by 1.1% on average, in 82 of our bare films.", "On average over the 319 of our bare ZrO2 films that had both, one-shot HSE06 differs from self-consistent HSE06 by 0.2% in the energy for each area, +0.05 eV (+0.6%) in the ionisation energy and +0.12 eV (+2.4%) in the gap."], "thickness_at_the_crystal's_density_nm": 1.46, "r²SCAN+rVV10_phase": "Of the 78 bonds that its middle has as cut, it has broken 0, and it has made 0 new. As vectors they lie 0.04 Å from the crystal's. The coordination there is 6.7. So it keeps its phase.", "energies": {"about": "The film's energy over that of its crystal and the gases, for the area of its two faces, so it's their mean. The cell takes up 6 H2O, as free molecules at 0 K.", "surface_energy_J_per_m2": {"r²SCAN+rVV10": -0.319, "r²SCAN": -0.366, "PBEsol": -0.408, "LDA": -0.705, "one-shot HSE06": -0.266}, "the_compound's_usual_phase": "monoclinic (P2₁/c)", "the_film's_energy_over_that_phase's_crystal_and_the_gases_meV_per_cation": {"r²SCAN+rVV10": -57.8, "r²SCAN": -56.3, "PBEsol": -65.9, "LDA": -164.4, "one-shot HSE06": -14.7}, "its_own_crystal's_part_of_that_meV_per_cation": {"r²SCAN+rVV10": 34.8, "r²SCAN": 50.0, "PBEsol": 52.3, "LDA": 40.1, "one-shot HSE06": 62.4}, "coverage": "8.07 × (H2O taken up) per nm²", "energy_of_the_change_from_the_bare_film_eV": {"for": "each (H2O taken up)", "r²SCAN+rVV10": -1.705, "r²SCAN": -1.562, "PBEsol": -1.496, "LDA": -1.877, "one-shot HSE06": -1.39, "methods_agree_on_the_sign": "yes"}}, "r²SCAN+rVV10_stress": {"about": "The film's stress beyond its crystal's, as the mean of its two faces. It's positive where a face would shrink, and x is along the cell's first axis.", "surface_stress_N_per_m": {"xx": -0.36, "yy": -0.49, "xy": 0.0}}, "r²SCAN+rVV10_polarisation": {"cations'_mean_shift_against_the_anions_along_x_y_and_the_normal_A": {"in_the_crystal": [-0.289, 0.0, 0.0], "in_the_film's_middle": [-0.278, 0.0, 0.0]}, "about_that_shift": "The film's is the crystal's, plus the mean change in each middle cation's offset from the centre of the 8 anions that are its nearest in the unstrained crystal.", "that_shift_in_the_middle_along_the_crystal's_as_percent_of_it": 96}, "levels_eV": {"the_top's_vacuum_over_the_bottom's": {"r²SCAN+rVV10": 0.01, "r²SCAN": 0.01, "PBEsol": 0.01, "LDA": 0.01}, "about_the_edges": "Against the vacuum beside each face. The film's own edges are its last filled and first empty levels, wherever in the film they lie. The crystal's edges are those of the bulk, placed by the mean potential at the middle layers' cations, so they leave out surface states and confinement.", "the_film's_own_edges": {"r²SCAN+rVV10": {"top": {"ionisation_energy": 5.91, "electron_affinity": 1.38}, "bottom": {"ionisation_energy": 5.91, "electron_affinity": 1.38}, "gap": 4.53}, "one-shot HSE06": {"top": {"ionisation_energy": 6.67, "electron_affinity": 0.91}, "bottom": {"ionisation_energy": 6.66, "electron_affinity": 0.91}, "gap": 5.75}}, "the_crystal's_edges": {"r²SCAN+rVV10": {"top": {"ionisation_energy": 5.87, "electron_affinity": 1.49}, "bottom": {"ionisation_energy": 5.87, "electron_affinity": 1.49}, "gap": 4.38}, "one-shot HSE06": {"top": {"ionisation_energy": 6.62, "electron_affinity": 1.01}, "bottom": {"ionisation_energy": 6.61, "electron_affinity": 1.01}, "gap": 5.61}}, "change_in_the_crystal's_ionisation_energy_from_the_bare_film_as_the_faces'_mean": {"r²SCAN+rVV10": -0.24, "one-shot HSE06": -0.23, "methods_agree_on_the_sign": "yes"}}, "r²SCAN+rVV10_structure": {"about": "Coordinations are Hoppe's effective ones, with their weighted bond lengths. An anion's charge is Bader's, with its hydrogens'. A face's anions are those down to 1.2 Å under its outer layer of cations.", "space_group_within_0.05_A": "P2_1", "its_cut_leaves_two_like_faces": true, "the_crystal": {"coordination": 6.8, "bond_A": 2.148, "bader_charge_e": 2.68, "anions": ["4 O on 3 cations at 2.12 Å, -1.33 e", "4 O on 4 cations at 2.19 Å, -1.35 e"]}, "layers_of_cations_from_the_top": {"coordination": [6.7, 6.5, 6.7, 6.7, 6.7, 6.7, 6.5, 6.7], "bond_A": [2.143, 2.138, 2.147, 2.145, 2.145, 2.147, 2.138, 2.143], "bader_charge_e": [2.7, 2.68, 2.68, 2.68, 2.68, 2.68, 2.68, 2.7]}, "spacings_between_them_A": [1.635, 2.024, 1.627, 2.035, 1.627, 2.025, 1.635], "their_changes_from_the_crystal's_percent": [2.1, -1.3, 1.7, -0.8, 1.6, -1.3, 2.1], "each_face's_anions_and_any_foreign_ones_inside": {"top": ["3 O on 3 cations at 2.10 Å, -1.32 e", "2 OH on 1 cation at 2.11 Å, -0.69 e", "1 OH on 2 cations at 2.18 Å, -0.70 e", "1 OH on 3 cations at 2.29 Å, -0.70 e", "1 OH2 on 1 cation at 2.25 Å, -0.02 e"], "bottom": ["3 O on 3 cations at 2.10 Å, -1.32 e", "2 OH on 1 cation at 2.11 Å, -0.69 e", "1 OH on 2 cations at 2.18 Å, -0.70 e", "1 OH on 3 cations at 2.29 Å, -0.70 e", "1 OH2 on 1 cation at 2.25 Å, -0.02 e"]}, "cell_A": [[5.085, 0.0, 0.0], [0.0, 7.31, 0.0], [0.0, 0.0, 31.9]], "fractional_positions": {"H": "0.7379 0.2514 0.7804; 0.9446 0.8396 0.7760; 0.5624 0.9778 0.7594; 0.3248 0.8313 0.7542; 0.3571 0.5150 0.7319; 0.1266 0.0545 0.7279; 0.6260 0.1910 0.2722; 0.8565 0.7306 0.2682; 0.8234 0.4144 0.2460; 0.0608 0.2678 0.2408; 0.4430 0.4052 0.2241; 0.2312 0.9923 0.2196", "O": "0.5253 0.8440 0.7562; 0.6603 0.1972 0.7559; 0.0318 0.8266 0.7494; 0.4871 0.5234 0.7100; 0.1311 0.1484 0.7062; 0.9733 0.5072 0.6962; 0.6250 0.0072 0.6792; 0.1121 0.8074 0.6655; 0.5020 0.3054 0.6414; 0.6017 0.6831 0.6390; 0.0039 0.2720 0.6365; 0.5031 0.0073 0.5924; 0.1007 0.6049 0.5918; 0.0026 0.9826 0.5875; 0.6042 0.4861 0.5652; 0.1064 0.2812 0.5496; 0.4984 0.7811 0.5271; 0.6068 0.1606 0.5233; 0.9980 0.7589 0.5222; 0.4981 0.4867 0.4779; 0.1068 0.0850 0.4768; 0.9983 0.4645 0.4730; 0.6064 0.9645 0.4504; 0.1038 0.7595 0.4348; 0.5023 0.2630 0.4125; 0.6004 0.6407 0.4083; 0.0026 0.2382 0.4077; 0.5037 0.9736 0.3636; 0.1013 0.5623 0.3611; 0.0017 0.9401 0.3586; 0.6120 0.4381 0.3345; 0.1248 0.2383 0.3209; 0.4729 0.7384 0.3039; 0.6305 0.0972 0.2939; 0.9867 0.7222 0.2901; 0.5304 0.4188 0.2506; 0.1581 0.0484 0.2442; 0.0239 0.4016 0.2440", "Zr": "0.7626 0.7576 0.7001; 0.7505 0.2733 0.6952; 0.2433 0.5314 0.6482; 0.2590 0.0461 0.6446; 0.7514 0.2402 0.5846; 0.7455 0.7551 0.5813; 0.2476 0.0109 0.5339; 0.2479 0.5268 0.5300; 0.7478 0.7187 0.4701; 0.7474 0.2346 0.4662; 0.2454 0.4904 0.4188; 0.2512 0.0053 0.4155; 0.7586 0.1994 0.3555; 0.7429 0.7142 0.3518; 0.2501 0.9723 0.3048; 0.2620 0.4878 0.3000"}}, "run_times": ["a crystal's r²SCAN+rVV10 relaxation in VASP, with steps from PET-MAD, 2 runs (12 atoms): 274 to 1,361 s each on 16 vCPUs (AMD EPYC).", "a search of the faces with the learned potential PET-MAD, 5 runs (48 to 66 atoms): 100 to 611 s each on 16 vCPUs (AMD EPYC, Intel Xeon).", "a film's r²SCAN+rVV10 relaxation in VASP, with steps from PET-MAD, 2 runs (48 to 66 atoms): 347 to 774 s each on 16 vCPUs (AMD EPYC, Intel Xeon).", "relaxations with the learned potential PET-MAD, 4 runs (48 to 66 atoms): 34 to 105 s each on 8 vCPUs (AMD EPYC, Intel Xeon).", "a film's single points in VASP, in r²SCAN+rVV10, r²SCAN, PBEsol and the LDA, with Bader's charges by critic2, 2 runs (48 to 66 atoms): 791 to 938 s each on 16 vCPUs (AMD EPYC).", "a film's one-shot HSE06 single point in VASP, after one in r²SCAN+rVV10, 2 runs (48 to 66 atoms): 756 to 1,054 s each on 16 vCPUs (AMD EPYC).", "a crystal's single points in VASP, in r²SCAN+rVV10, r²SCAN, PBEsol and the LDA, with Bader's charges by critic2 (12 atoms): 159 s on 8 vCPUs (AMD EPYC).", "a crystal's one-shot HSE06 single point in VASP, after one in r²SCAN+rVV10, 3 runs (12 atoms): 171 to 278 s each on 8 vCPUs (AMD EPYC).", "a crystal's single points in VASP, in r²SCAN+rVV10, r²SCAN, PBEsol and the LDA, with Bader's charges by critic2, 2 runs (12 atoms): 179 to 240 s each on 16 vCPUs (AMD EPYC).", "a film's HSE06 single point in VASP, after one in r²SCAN+rVV10 (48 atoms): 3,651 s on 32 vCPUs (AMD EPYC).", "a crystal's HSE06 single point in VASP, after one in r²SCAN+rVV10 (12 atoms): 888 s on 32 vCPUs (AMD EPYC).", "a molecule's r²SCAN+rVV10 relaxation in VASP, and its single points in the other functionals (3 atoms): 457 s on 16 vCPUs (AMD EPYC)."]}